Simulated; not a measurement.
{"formula": "Sc2MgRh4Zn", "space_group": "R-3m", "property": "Bader charges", "method": {"name": "r²SCAN, with Bader's analysis of the density", "program": "our DFT code", "known_error": "In our tests on over 100 crystals, our DFT code's and VASP's mean charges of an element differed by 0.01 e in the median, and by about 0.3 e at most, in perchlorates, where our DFT code's match a calculation with all the electrons."}, "notes": ["Sites are numbered by element in the order of the structure's list, and are given only where an element's atoms differ by 0.05 e or more.", "A Bader charge is not an oxidation state: in a salt it's usually smaller, and in an alloy it also counts how the atoms share the space.", "Our own script averages the atoms' charges, and gives any maximum of the density on a bond between two like atoms of a non-metal or metalloid to those atoms.", "Electrons between the atoms, as in an electride, count as an atom's unless the density has a maximum there."], "values": {"mean_charges_e": {"Sc": 1.58, "Mg": 1.58, "Rh": -1.25, "Zn": 0.26}, "charges_of_unlike_sites_e": {"Rh1": -1.09, "Rh2": -1.4}, "mean_basin_volumes_Å3": {"Sc": 9.6, "Mg": 5.2, "Rh": 21.2, "Zn": 12.2}}, "structure": {"cell": {"a": 4.41, "c": 21.625}, "sites": [["Sc", "6c", 0, 0, 0.2482], ["Mg", "3a", 0, 0, 0], ["Rh", "6c", 0, 0, 0.1261], ["Rh", "6c", 0, 0, 0.3763], ["Zn", "3b", 0, 0, 0.5]], "relaxed_in": "r²SCAN", "starting_structure": "a calculated one from the Alexandria database"}, "ground_state": {"method": "r²SCAN", "program": "our DFT code", "energy_above_hull_meV_per_atom": 3, "magnetic_order": "none"}, "run_times": {"this_property": ["Our DFT code, r²SCAN single point with Bader charges (8 atoms, 864 k-points): 25 s on 4 vCPUs (AMD EPYC)."]}}